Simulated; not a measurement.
{"formula": "MgF2", "space_group": "P4_2/mnm", "property": "the phonon spectrum, its stability, and the vibrational entropy and zero-point energy", "method": {"name": "harmonic phonons, starting from the crystal as relaxed in r²SCAN", "program": "dft", "settings": {"functional": "PBEsol"}, "run_in": "PBEsol", "as_run": ["The crystal was first relaxed again in that method, from 10.85 to 10.98 Å³ per atom.", "The LO–TO splitting is from Born charges and ε∞ found by perturbation theory with PBEsol."], "by_quantity": ["standard entropy: PBEsol, harmonic, at 298 K, on the crystal relaxed again in that", "heat capacity: PBEsol, harmonic, at constant volume, at 298 K, on the crystal relaxed again in that", "highest phonon at Γ without LO–TO splitting: PBEsol, harmonic, on the crystal relaxed again in that"], "in_general": "Force constants come from frozen waves, after relaxing the crystal again if the functional is another, and the LO–TO splitting from Born charges. Anharmonicity is left out, so a structure that heat keeps stable can have imaginary modes. Soft modes depend strongly on the cell, and therefore on the functional. Nine in ten simple crystals' entropies lie within 6% of measured ones (76 tests; CRC Handbook; Robie and Hemingway, 1995). The DFT code gives the forces and Born charges. Our own scripts find the force constants and frequencies at the calculated wavevectors. phonopy interpolates between them, and the scripts sum over its modes."}, "notes": ["Harmonic phonons with PBEsol, by frozen waves at 11 distinct wavevectors, interpolated by phonopy from a superlattice that is at least 13 Å across. The crystal was first relaxed again in that method, from 10.85 to 10.98 Å³ per atom. The LO–TO splitting is from Born charges and ε∞ found by perturbation theory with PBEsol.", "Dispersion: every mode's frequency in cm⁻¹ along three lines from Γ, in the reciprocal axes of the conventional cell, up to the wave that doubles the primitive cell. A point with * is interpolated. At ζ = 0 the modes have the field of a long wave along that line."], "structure": {"cell": {"a": 4.622, "c": 3.047}, "sites": [["Mg", "2a", 0, 0, 0], ["F", "4f", 0.3029, 0.3029, 0]], "relaxed_in": "r²SCAN", "starting_structure": "a measured one from the Crystallography Open Database"}, "values": {"has_no_imaginary_phonon_by_PBEsol": true, "lowest_optical_phonon_at_Γ_(negative_if_imaginary)_by_PBEsol_in_cm⁻¹": 84, "highest_phonon_at_Γ_without_the_LO_shift_by_PBEsol_in_cm⁻¹": 500, "lowest_phonon_among_the_waves_that_double_the_cell_(negative_if_imaginary)_by_PBEsol_in_cm⁻¹": 110, "most_imaginary_phonon_(negative_or_0_if_there_is_none)_by_PBEsol_in_cm⁻¹": 0, "top_of_the_phonon_spectrum_by_PBEsol_in_cm⁻¹": 605, "mean_phonon_frequency_by_PBEsol_in_cm⁻¹": 314, "ratio_of_the_lowest_phonon_gap's_upper_edge_to_its_lower_(1_if_there_is_no_gap)_by_PBEsol": 1, "zero-point_energy_by_PBEsol_in_meV_per_atom": 58.4, "vibrational_entropy_at_298_K_by_PBEsol_in_J/(K·mol_of_atoms)": 19.5, "harmonic_heat_capacity_at_298_K_by_PBEsol_in_J/(K·mol_of_atoms)": 20.3}, "notes_on_the_results": {"notes": ["Structure in PBEsol: {\"group\": \"P4_2/mnm\", \"cell\": {\"a\": 4.639, \"c\": 3.063}, \"sites\": [[\"Mg\", \"2a\", 0, 0, 0], [\"F\", \"4f\", 0.3034, 0.3034, 0]]} Neighbours: Mg has 6 F (2 at 1.99 and 4 at 2.00 Å) [MgF₆ octahedron, angles 80 to 100°]. F has 3 Mg (1 at 1.99 and 2 at 2.00 Å). The shortest Mg–Mg distance is 3.06 Å.", "Stability: no mode is imaginary at the wavevectors that were calculated, and the interpolation finds none between them, though it can miss a weak instability to a uniform strain.", "At Γ the optical modes are at 84, 199, 234 (×2), 286, 286 (×2), 395, 397, 402 (×2), 417, 443 (×2) and 500 cm⁻¹. That is without the field of a longitudinal wave, with which the highest is 605 cm⁻¹. No mode elsewhere is higher.", "On the zone's boundary, where a wave doubles the cell, the lowest mode at each point is 110 cm⁻¹ at M, 114 cm⁻¹ at A, 133 cm⁻¹ at X, 156 cm⁻¹ at R and 193 cm⁻¹ at Z. The softest has 56% of its kinetic energy on Mg and 44% on F, and moves the atoms mostly perpendicular to c. Mg moves furthest.", "The spectrum has no gap wider than 6 cm⁻¹.", "The mean frequency is 314 cm⁻¹. By element it is 338 for Mg and 302 for F. At 298 K the root-mean-square displacement along one axis, averaged over all directions, is 0.079 Å for Mg and 0.095 Å for F.", "The zero-point energy is 58.4 meV per atom, and the vibrational free energy, with it, is 33 meV per atom at 298 K, −55 at 600 K and −228 at 1000 K. At 298 K the entropy is 19.5 and the heat capacity at constant volume 20.3 J/(K·mol of atoms), which is 82% of 3R. These leave out anharmonicity and thermal expansion.", "Along (ζ, 0, 0), ζ = 0: 0 (×3), 84, 199, 234, 285, 286, 286 (×2), 395, 397, 402, 408, 417, 443, 500, 603; ζ = 1/8*: 36, 49, 58, 92, 194, 234, 281, 283, 286, 287, 387, 393, 395, 414, 416, 443, 508, 600; ζ = 1/4*: 72, 92, 105, 118, 180, 237, 267, 278, 287, 289, 370, 374, 397, 414, 423, 442, 525, 592; ζ = 3/8*: 105, 123, 125, 160, 168, 243, 245, 270, 289, 290, 352, 354, 401, 410, 430, 440, 545, 579; ζ = 1/2: 133 (×2), 134 (×2), 211 (×2), 258 (×2), 290 (×2), 345 (×2), 405 (×2), 437 (×2), 564 (×2).", "Along (ζ, ζ, 0), ζ = 0: as above; ζ = 1/8*: 35, 51, 99, 99, 189, 230, 277, 280, 286, 288, 370, 396, 410, 411, 415, 446, 510, 596; ζ = 1/4*: 68, 97, 131, 169, 171, 218, 247, 256, 287, 290, 348, 399, 411, 422, 423, 457, 512, 573; ζ = 3/8*: 96, 130, 150, 158, 166, 200, 211, 232, 288, 289, 388, 403, 407, 428, 444, 474, 496, 532; ζ = 1/2: 110 (×2), 143 (×2), 190 (×2), 212 (×2), 288 (×2), 405 (×2), 428 (×2), 478 (×2), 482 (×2).", "Along (0, 0, ζ), ζ = 0: 0 (×3), 84, 199, 234 (×2), 286, 286 (×2), 397, 402 (×2), 417, 443 (×2), 500, 605; ζ = 1/8*: 55 (×2), 98, 106, 225 (×2), 234, 280, 300 (×2), 392 (×2), 399, 417, 437 (×2), 496, 599; ζ = 1/4: 112 (×2), 130, 203, 210 (×2), 264, 307, 319 (×2), 367 (×2), 405, 413, 427 (×2), 488, 580; ζ = 3/8*: 168, 170 (×2), 198 (×2), 239, 284, 289 (×2), 368, 369 (×2), 403, 414, 419 (×2), 485, 549; ζ = 1/2: 193 (×2), 206 (×2), 219 (×2), 242 (×2), 345 (×2), 377 (×2), 415 (×2), 417 (×2), 509 (×2)."]}, "run_times": {"this_calculation": ["PBEsol single point, 26 runs: from 1 s (6 atoms, 128 k-points) to 24 s (24 atoms, 64 k-points) on 4 vCPUs (Intel Xeon), summing to 4.3 min.", "PBEsol single point, 12 runs (48 atoms, 32 k-points): 10 to 29 s each on 16 vCPUs (Intel Xeon), summing to 3.0 min.", "PBEsol relaxation (6 atoms, 128 k-points, 5 steps): 3 s on 4 vCPUs (Intel Xeon).", "PBEsol single point with band energies, 2 runs (6 atoms, 128 k-points): 1 s (bands at 3 k-points) and 3 s (bands at 108 k-points) on 4 vCPUs (Intel Xeon).", "PBEsol DFPT permittivity and Born charges with their ground state (6 atoms, 128 k-points): 9 s on 4 vCPUs (Intel Xeon).", "phonopy, phonon spectrum and thermal properties from given force constants (6 atoms): 2 s on 4 vCPUs (AMD EPYC).", "phonopy, phonon dispersion from given force constants (6 atoms): 1 s on 4 vCPUs (AMD EPYC).", "Together these used 66 vCPU-minutes."]}}